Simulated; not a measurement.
{"formula": "C8H17N3O4", "space_group": "P2_1", "property": "effective masses", "method": {"name": "r²SCAN+rVV10 without spin–orbit coupling or phonons, as the bare bands' conductivity masses, averaged over each edge's carriers at 300 K", "program": "The DFT code and BoltzTraP2 26.3.1"}, "notes": ["A carrier's mass is the harmonic mean over directions.", "The distance to the next band is the least at one k-point, among the states within 0.1 eV of the edge.", "A density-of-states mass gives the effective density of states at 300 K, and can lie under the conductivity mass where a band isn't parabolic.", "Values are capped at 50 mₑ. A heavier mass is only rough, and the interpolation's noise can make it far too light.", "Coordinates of k are in the reciprocal axes of the conventional cell.", "The remaining notes are on the crystal's structure and ground state.", "In a crystal of molecules, the gap in r²SCAN+rVV10 was typically 35 to 45% narrower than by G₀W₀ in our tests."], "caution": "Some of these results are doubtful; see the notes after them.", "structure": {"cell": {"a": 6.759, "b": 4.952, "c": 15.905, "beta": 93.84}, "sites": [["C", "2a", 0.0068, 0, 0.2514], ["C", "2a", 0.1044, 0.755, 0.4217], ["C", "2a", 0.2281, 0.7712, 0.9387], ["C", "2a", 0.2462, 0.9092, 0.3688], ["C", "2a", 0.2497, 0.653, 0.8513], ["C", "2a", 0.3758, 0.7275, 0.3184], ["C", "2a", 0.3739, 0.0965, 0.4252], ["C", "2a", 0.4258, 0.7821, 0.8115], ["H", "2a", -0.0014, 0.8949, 0.447], ["H", "2a", 0.0247, 0.5974, 0.3859], ["H", "2a", 0.0384, 0.8945, 0.7812], ["H", "2a", 0.0722, 0.6775, 0.0961], ["H", "2a", 0.1897, 0.6635, 0.4751], ["H", "2a", 0.2496, 0.3888, 0.9888], ["H", "2a", 0.2712, 0.4347, 0.8557], ["H", "2a", 0.281, 0.2395, 0.4566], ["H", "2a", 0.2935, 0.5585, 0.2899], ["H", "2a", 0.2862, 0.842, 0.0971], ["H", "2a", 0.3184, 0.366, 0.1311], ["H", "2a", 0.4092, 1.0021, 0.8135], ["H", "2a", 0.4394, 0.8448, 0.2688], ["H", "2a", 0.4188, 0.7215, 0.7449], ["H", "2a", 0.458, 0.9776, 0.4729], ["H", "2a", 0.4775, 0.2085, 0.3887], ["H", "2a", 0.4978, 0.6488, 0.3598], ["O", "2a", 0.0356, 0.2606, 0.7577], ["O", "2a", 0.1347, 0.0982, 0.3121], ["O", "2a", 0.2076, 0.0165, 0.9499], ["O", "2a", 0.3947, 0.1991, 0.1465], ["N", "2a", 0.0703, 0.7005, 0.7982], ["N", "2a", 0.2193, 0.6587, 0.0859], ["N", "2a", 0.2353, 0.5894, 1.0008]], "relaxed_in": "r²SCAN+rVV10", "starting_structure": "a measured one from the Crystallography Open Database"}, "values": {"electron_mass_mₑ": 7.9, "electron_masses_by_direction_mₑ": {"along b": 3.1, "at 8° from a": 22, "at 8° from the normal to the ab plane": "over 50"}, "electron_density_of_states_mass_mₑ": 6.7, "effective_density_of_conduction_states_at_300_K_per_cm3": 4.4e+20, "conduction_bottom_at": "near k = (0.21, 0, −0.11)", "distance_to_the_next_conduction_band_eV": 0.05, "hole_mass_mₑ": 4.9, "hole_masses_by_direction_mₑ": {"along a": 2.3, "along b": 5.7, "normal to the ab plane": "over 50"}, "hole_density_of_states_mass_mₑ": 4.1, "effective_density_of_valence_states_at_300_K_per_cm3": 2.1e+20, "valence_top_at": "zone-boundary point k = (0.5, 0, −0.5)", "distance_to_the_next_valence_band_eV": 0.13}, "ground_state": {"method": "r²SCAN+rVV10", "program": "dft", "energy_above_hull_meV_per_atom": 160, "magnetic_order": "none"}, "notes_on_the_results": {"notes": ["Electrons, whose edge lies at a point near k = (0.21, 0, −0.11): 3.13 mₑ along b, 21.6 at 8° from a and 67 at 8° from the normal to the ab plane, with a harmonic mean of 7.89. Their density-of-states mass, with all bands and valleys, is 6.73 mₑ. At the edge's own wavevector, the next band lies 0.23 eV higher. Among the states within 0.1 eV of the edge, that vertical distance falls to about 0.05 eV.", "Holes, whose edge lies at the zone-boundary point k = (0.5, 0, −0.5): 2.33 mₑ along a, 5.65 along b and 760 normal to the ab plane, with a harmonic mean of 4.94. Their density-of-states mass, with all bands and valleys, is 4.11 mₑ. At the edge's own wavevector, the next band lies 0.24 eV lower. Among the states within 0.1 eV of the edge, that vertical distance falls to about 0.13 eV.", "HSE06 puts the conduction bottom at zone-boundary point k = (0, 0, 0.5), so the electrons' masses may differ from these.", "The remaining notes are on the crystal's structure and ground state.", "Its volume ends 5% smaller than in the measured structure from which it began. The calculation leaves out thermal and zero-point expansion."], "on_the_method": {"known_error": "We have no test on crystals of molecules or on bands as narrow as its electrons' and holes', whose masses depend strongly on the functional, and whose real carriers often hop as small polarons."}}, "run_times": {"this_property": ["r²SCAN+rVV10 single point with band energies, 6 runs (64 atoms, 24 k-points): from 12 s (bands at 1 k-point) to 82 s (bands at 320 k-points) on 16 vCPUs (AMD EPYC), summing to 4.5 min.", "BoltzTraP2, band interpolation and Boltzmann transport (64 atoms, 6 bands, 277 irreducible k-points): 3 s on 4 vCPUs (AMD EPYC).", "Together these used 71 vCPU-minutes."]}}